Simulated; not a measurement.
{"formula": "Mg2Al17", "space_group": "R-3m", "property": "shifts of the vibrations at Γ with pressure", "method": {"name": "harmonic modes at Γ, from force constants by perturbation theory in r²SCAN, in cells with 2% less and more volume, with the shape and atoms relaxed", "program": "The DFT code, with our own scripts for the modes and their slopes", "known_error": "In our only test on a metal, Sb, the slope was nearly twice the measured one, while in 14 insulators without moments, half of 62 measured slopes, all under 10 cm⁻¹ per GPa, were met within 0.4."}, "notes": ["A Grüneisen parameter is −d ln ν/d ln V, and a slope is that times the frequency over the bulk modulus, both at zero pressure and 0 K.", "Under 50 cm⁻¹ neither a Grüneisen parameter nor a slope counts as a value, since a small error in the forces can change them much.", "In our tests, two codes' Grüneisen parameters differed by up to 0.15 for lines above 170 cm⁻¹, and mostly by up to 0.4 for those from 90 to 150, and none under 90 was compared. For a line near 90 cm⁻¹ that pressure softens fast, they were −5.9 and −4.4.", "The k-points can move a metal's low modes far: in our tests a denser mesh raised one by half in one metal, and made a large imaginary one real in another."], "values": {"highest_mode_slope_cm-1_per_GPa": 9.1, "highest_mode_gruneisen_parameter": 1.48, "least_gruneisen_parameter_of_modes_from_50_cm-1": -2.7, "modes": [{"frequency_cm-1": 35, "symmetry": "Eg", "allowed_in": "Raman", "gruneisen_parameter": null, "slope_cm-1_per_GPa": null, "kinetic_energy_and_motion": "Al 99%"}, {"frequency_cm-1": 82, "symmetry": "A1g", "allowed_in": "Raman", "gruneisen_parameter": -0.1, "slope_cm-1_per_GPa": -0.2, "kinetic_energy_and_motion": "Al 88%"}, {"frequency_cm-1": 118, "symmetry": "A1g", "allowed_in": "Raman", "gruneisen_parameter": -2.7, "slope_cm-1_per_GPa": -4.4, "kinetic_energy_and_motion": "Mg 85%"}, {"frequency_cm-1": 231, "symmetry": "A1g", "allowed_in": "Raman", "gruneisen_parameter": 2.02, "slope_cm-1_per_GPa": 6.6, "kinetic_energy_and_motion": "Al 100%"}, {"frequency_cm-1": 246, "symmetry": "Eg", "allowed_in": "Raman", "gruneisen_parameter": 1.85, "slope_cm-1_per_GPa": 6.4, "kinetic_energy_and_motion": "Al 95%"}, {"frequency_cm-1": 252, "symmetry": "A1g", "allowed_in": "Raman", "gruneisen_parameter": 1.39, "slope_cm-1_per_GPa": 4.9, "kinetic_energy_and_motion": "Al 99%"}, {"frequency_cm-1": 272, "symmetry": "A1g", "allowed_in": "Raman", "gruneisen_parameter": 1.22, "slope_cm-1_per_GPa": 4.7, "kinetic_energy_and_motion": "Al 100%"}, {"frequency_cm-1": 278, "symmetry": "Eg", "allowed_in": "Raman", "gruneisen_parameter": 1.83, "slope_cm-1_per_GPa": 7.1, "kinetic_energy_and_motion": "Al 99%"}, {"frequency_cm-1": 370, "symmetry": "Eg", "allowed_in": "Raman", "gruneisen_parameter": 1.75, "slope_cm-1_per_GPa": 9.1, "kinetic_energy_and_motion": "Al 100%"}, {"frequency_cm-1": 437, "symmetry": "A1u", "allowed_in": "neither Raman nor infrared", "gruneisen_parameter": 1.48, "slope_cm-1_per_GPa": 9.1, "kinetic_energy_and_motion": "Al 100%"}], "other_modes_as_cm-1_and_gruneisen_parameter": [[78, -0.8], [109, 0.1], [120, 1.3], [127, 2.1], [127, 0.8], [134, 2.1], [143, 2.1], [156, 1.1], [156, 1.7], [166, 1.9], [169, 1.8], [173, 1.6], [189, 2.32], [199, 1.69], [200, 1.81], [206, 2.08], [239, 1.73], [239, 1.93], [255, 1.6], [256, 1.78], [279, 1.88], [280, 1.88], [301, 1.89], [331, 1.59]], "bulk_modulus_GPa": 71, "percent_change_of_axes_for_1_percent_of_volume": {"a": 0.31, "c": 0.39}}, "structure": {"cell": {"a": 9.187, "c": 13.874}, "sites": [["Mg", "6c", 0, 0, 0.3781], ["Al", "6c", 0, 0, 0.0973], ["Al", "9d", 0.5, 0, 0.5], ["Al", "18f", 0.3107, 0, 0], ["Al", "18h", 0.1662, 0.8338, 0.4898]], "relaxed_in": "r²SCAN", "starting_structure": "a calculated one from the Alexandria database"}, "ground_state": {"method": "r²SCAN", "program": "dft", "energy_above_hull_meV_per_atom": 104, "magnetic_order": "none"}, "notes_on_the_results": {"notes": ["2 more frequencies, from 363 to 382 cm⁻¹, aren't listed.", "A separate calculation of its harmonic spectrum, by frozen waves, found no imaginary mode at its own wavevectors."]}, "run_times": {"this_property": ["r²SCAN relaxation in a fixed cell, 7 runs (19 atoms, 7×7×7 k-mesh): from 13 s (2 steps) to 59 s (5 steps) on 16 vCPUs, summing to 3.6 min.", "r²SCAN DFPT Γ-point phonons with their ground state, 3 runs (19 atoms, 7×7×7 k-mesh): 7.8 to 19 min each on 16 vCPUs, summing to 42 min.", "Together these used 12 vCPU-hours."]}}